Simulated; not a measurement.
{"formula": "RbSrPuCl6", "space_group": "P-31c", "property": "relaxed structure and formation energy", "method": {"name": "r²SCAN+U (U = 1 eV on Pu)", "program": "dft", "known_error": "On 18 oxides and halides of Np and Pu in our tests, each left out of the fit of its elements' energies, it missed measured formation enthalpies by 0.04 eV per atom on average, but, partly against estimated enthalpies, it put some halides 0.05 to 0.27 too low."}, "notes": ["A learned potential took the relaxation's first steps, and DFT finished it. No distortion of lower symmetry was looked for, except any that an order of spins or orbitals brings, so the crystal may be unstable against one.", "The values with spin–orbit coupling rest on a further run, with no atom moved and the spins started along c. All the others leave it out.", "The hull is built from a list of measured and predicted phases of these elements, in the same method. Most of those were relaxed by a learned potential and then loosely by DFT, which in a few left the potential's cell as it was.", "The energies of the metals with a U, and of O₂, F₂ and Cl₂, each have a shift that is fitted to measured formation enthalpies.", "The density takes Pu's mass number as 244.", "The formation energy is relative to bcc Rb, fcc Sr (ferromagnetic in r²SCAN, unlike the real metal; the moments lower that metal by about 8 meV per Sr atom), Pu's fitted energy and Cl₂'s fitted energy.", "Our list of phases has no other structure of this formula, so none was compared.", "The moments on plutonium are the spins alone, without the orbital moment, which opposes the spin and is usually as large or larger. The real moments on plutonium, and their order, may be quite different, or they may vanish. With five 5f electrons plutonium's real moment is about 1 μB at most, and with six it is zero, so a larger spin here doesn't mean a larger real moment.", "Plutonium has no stable isotope, so this crystal is radioactive.", "The formation energy isn't corrected for spin–orbit coupling.", "In our tests on NpO₂ and PuO₂, the gap in r²SCAN+U was 0.9 to 1.4 eV too narrow (against the measured gaps in McCleskey et al., J. Appl. Phys. 113, 013515, 2013).", "With spin–orbit coupling a gap in r²SCAN+U is usually too narrow, so it needn't be nearer the real one than the gap without.", "r²SCAN+U can choose the wrong magnetic order, or give one to a crystal that really has none."], "caution": "Some of these results are doubtful; see the notes after them.", "structure": {"cell": {"a": 7.469, "c": 13.523}, "sites": [["Rb", "2b", 0, 0, 0], ["Sr", "2c", "1/3", "2/3", 0.25], ["Pu", "2d", "2/3", "1/3", 0.25], ["Cl", "12i", 0.0157, 0.3759, 0.6373]], "relaxed_in": "r²SCAN+U (U = 1 eV on Pu)", "before_relaxation": {"source": "a calculated one from the Alexandria database", "space_group": "P-31c", "cell": {"a": 7.506, "c": 13.849}, "sites": [["Rb", "2b", 0, 0, 0], ["Sr", "2c", "1/3", "2/3", 0.25], ["Pu", "2d", "2/3", "1/3", 0.25], ["Cl", "12i", 0.0177, 0.3767, 0.6406]]}}, "values": {"formation_energy_eV_per_atom": -2.523, "energy_above_hull_meV_per_atom": 41, "band_gap_eV": 2.04, "gap_is_direct": true, "least_direct_gap_eV": 2.04, "density_g_per_cm3": 3.2, "volume_Å3_per_atom": 36.3, "magnetic_order": "ferromagnetic", "kind_of_order_is_decided_in_this_method": false, "net_moment_μB_per_formula_unit": 5.0, "band_gap_with_spin_orbit_eV": 1.89, "dimensions_of_bonding": 3, "is_polar": false, "nearest_neighbours_Å": {"Pu–Cl": 2.74, "Sr–Cl": 2.9, "Rb–Cl": 3.32}, "neighbours": {"Rb": "6 Cl at 3.32 Å [RbCl₆ octahedron]", "Sr": "6 Cl at 2.90 Å [SrCl₆ octahedron, angles 78 to 95°]", "Pu": "6 Cl at 2.74 Å [PuCl₆ octahedron, angles 83 to 93°]", "Cl": "1 Pu at 2.74 Å, 1 Sr at 2.90 Å and 1 Rb at 3.32 Å"}, "lowest_mixture_of_other_formulas": [{"formula": "Rb2PuCl5", "space_group": "Pnma", "share_of_atoms": 0.444, "formation_energy_eV_per_atom": -2.41, "structure_is_from": "the Materials Project"}, {"formula": "SrCl2", "space_group": "Fm-3m", "share_of_atoms": 0.333, "formation_energy_eV_per_atom": -2.837, "structure_is_from": "the Materials Project"}, {"formula": "PuCl3", "space_group": "P6_3/m", "share_of_atoms": 0.222, "formation_energy_eV_per_atom": -2.461, "structure_is_from": "the Materials Project"}], "energy_above_that_mixture_meV_per_atom": 41}, "notes_on_the_results": {"notes": ["Through its 6 Cl, Sr shares edges with 3 Pu. Through its 6 Cl, Pu shares edges with 3 Sr. That count leaves out Rb.", "The magnetic order is undecided, since the lowest states are too close to rank with confidence. The spins lie 7.5 Å or more apart and hardly couple, so they would be paramagnetic at all but the lowest temperatures.", "An order of the f orbitals strains the crystal by up to 0.3% and shifts atoms by up to 0.03 Å, which is averaged out in the structure that is given.", "Occupations of the f shells' natural orbitals, out of 1 for each spin, with U = 1 eV on Pu: Pu, majority 1.00, 0.99 × 4, 0.07, 0.06 and minority 0.04 × 2, 0.03, 0.02, 0.01 × 2, 0.00. These 5f orbitals are found without spin–orbit coupling, which would mix them, so the real states are combinations of them.", "The electrons with a U may settle in several states, and this is the lowest that a search found in this cell. The orbitals with a U have less symmetry than the starting structure, and the atoms were free to follow.", "The band gap is direct, at M. Both edges of the gap belong to the majority spin. The valence bands are as high at L, to within 0.01 eV."]}, "run_times": {"relaxation_and_ground_state": ["The learned potential PET-OMat, first guess at the structure, which DFT may not use (18 atoms): 6 s on 4 vCPUs (AMD EPYC).", "r²SCAN+U single point, 14 runs (18 atoms, spin-polarised): from 28 s (8 k-points, light settings) to 14 min (18 k-points) on 4 vCPUs (Intel Xeon), summing to 49 min.", "r²SCAN+U single point, 8 runs (spin-polarised, light settings): from 31 s (36 atoms, 8 k-points) to 46 s (36 atoms, 9 k-points) on 16 vCPUs (Intel Xeon), summing to 4.8 min.", "r²SCAN+U search for the lowest filling of the orbitals, 3 runs (18 atoms, spin-polarised, light settings): from 36 s (4 k-points) to 8.3 min (2×2×2 k-mesh) on 4 vCPUs (Intel Xeon), summing to 14 min.", "r²SCAN+U relaxation, 5 runs (18 atoms, spin-polarised): from 77 s (18 k-points, 2 steps) to 9.0 min (18 k-points, 11 steps) on 16 vCPUs (Intel Xeon), summing to 21 min.", "r²SCAN+U single point with band energies, 3 runs (18 atoms, spin-polarised): from 28 s (12 k-points, bands at 10 k-points) to 84 s (60 k-points, bands at 44 k-points) on 16 vCPUs (Intel Xeon), summing to 3.0 min.", "r²SCAN+U+SOC single point with band energies, 2 runs (18 atoms, 12 k-points): 4.8 min (bands at 10 k-points) and 38 min (with a search for the band edges over many further k-points) on 16 vCPUs (Intel Xeon).", "Together these used 23 vCPU-hours."]}}